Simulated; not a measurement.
{"formula": "Ta2FeRuAs2", "space_group": "Pm", "property": "refractive index and optical absorption", "method": {"name": "r²SCAN by independent particles, moved to HSE06's gap, without excitons, local fields, phonons or spin–orbit coupling", "program": "dft", "known_error": "In our tests on 54 crystals with direct gaps over 1.2 eV, it missed the refractive index measured below the gap by 3% on average, while Abbe numbers were about a quarter too high, and absorption near the edge was often only half the measured."}, "notes": ["The onsets share the error of HSE06's gap. In our tests on eight compounds of Cr, Fe, Co or Ni without moments, HSE06's gap was always wider than the measured one, by 0.5 to 2.3 eV, about as much as it lay above plain r²SCAN's.", "The remaining notes are on the crystal's structure and ground state.", "r²SCAN puts the magnetic metals Cr, Fe and Co too low in energy beside many of their compounds, so one that has been made can seem unstable, most of all where that element is among its competing phases."], "caution": "Some of these results are doubtful; see the notes after them.", "values": {"refractive_index_at_long_wavelengths": 4.13, "electronic_permittivity": 17.1, "refractive_index_at_589_nm": 4.96, "refractive_index_at_589_nm_by_polarisation": {"along b": 4.96, "nearly perpendicular to the bc plane": 4.96, "at 5° from c": 4.98}, "birefringence_at_long_wavelengths": 0.024, "birefringence_at_589_nm": 0.023, "abbe_number": null, "onset_of_direct_absorption_at_1_per_μm_eV": 2.24, "onset_above_band_gap_eV": 0.9, "onset_of_direct_absorption_at_10_per_μm_eV": 2.55, "direct_absorption_at_589_nm_per_μm": 0.51, "efficiency_of_an_ideal_solar_cell_0.5_μm_thick_by_direct_absorption_percent": 12.3}, "structure": {"cell": {"a": 7.117, "b": 4.09, "c": 13.618, "beta": 99.71}, "sites": [["Ta", "1a", 0, 0, 0], ["Ta", "1a", 0.2405, 0, 0.749], ["Ta", "1a", 0.4878, 0, 0.4864], ["Ta", "1a", 0.7521, 0, 0.2479], ["Ta", "1b", 0.2347, 0.5, 0.2459], ["Ta", "1b", 0.4795, 0.5, 0.9931], ["Ta", "1b", 0.7387, 0.5, 0.7444], ["Ta", "1b", 0.9888, 0.5, 0.4868], ["Fe", "1a", 0.056, 0, 0.1851], ["Fe", "1a", 0.2999, 0, 0.9332], ["Fe", "1a", 0.8042, 0, 0.4284], ["Fe", "1b", 0.3008, 0.5, 0.4271], ["Ru", "1a", 0.5499, 0, 0.6787], ["Ru", "1b", 0.0516, 0.5, 0.6803], ["Ru", "1b", 0.5543, 0.5, 0.1831], ["Ru", "1b", 0.8033, 0.5, 0.9344], ["As", "1a", 0.1175, 0, 0.3684], ["As", "1a", 0.3573, 0, 0.1183], ["As", "1a", 0.6047, 0, 0.8715], ["As", "1a", 0.8617, 0, 0.6092], ["As", "1b", 0.122, 0.5, 0.8726], ["As", "1b", 0.3599, 0.5, 0.6086], ["As", "1b", 0.6172, 0.5, 0.3725], ["As", "1b", 0.8768, 0.5, 0.1245]], "relaxed_in": "r²SCAN", "starting_structure": "a calculated one from the Open Quantum Materials Database"}, "ground_state": {"method": "r²SCAN", "program": "dft", "energy_above_hull_meV_per_atom": 46, "magnetic_order": "none"}, "notes_on_the_results": {"notes": ["Every transition is moved up by 0.48 eV, which makes the least direct gap 1.34 eV, as in HSE06. That is also its band gap.", "The transition across r²SCAN's least direct gap, at Γ, is forbidden or nearly so: its Kane energy 2|p|²/m is under 0.01 eV. The first transition at that point whose mean Kane energy is 1 eV or more lies 1.13 eV higher.", "Direct absorption that is under 1 per μm, but can still matter in a thick piece, begins at the least direct gap of 1.34 eV.", "Some polarisation reaches 1 per μm at 2.17 eV, and at 2.29 eV all of them do, a spread of 0.12 eV. The first polarisation lies along c and the last perpendicular to the bc plane, 89° apart.", "Up to 8 eV, the mean ε₂, smoothed by 0.1 eV, has a peak of 27 at 3.5 eV.", "Light of 589 nm lies above the direct gap, so the index there is the real part of a complex one, which we haven't tested and which can change fast with the wavelength. The mean index rises by 1.4088 from 656 to 486 nm, for an Abbe number of 2.8, which doesn't count, since the crystal absorbs at or near those wavelengths.", "Sunlight (AM1.5G) offers 35.0 mA/cm² above the band gap of 1.34 eV, of which a film 500 nm thick on a mirror, with no reflection at its front, absorbs 13.1. With only the radiative loss of a perfect absorber with that gap, a film's efficiency would be 12.3%.", "The remaining notes are on the crystal's structure and ground state.", "At its size, the gap in r²SCAN is typically 20 to 40% too narrow, by our tests, and can be under half the real one."]}, "run_times": {"this_property": ["HSE06 single point with band energies (24 atoms, 40 k-points, bands at 3 k-points): 1.8 min on 32 vCPUs (Intel Xeon).", "r²SCAN single point with independent-particle optics (24 atoms, 80 k-points, 40-point k-mesh for the optics, 336 bands, k·p interpolation between the k-points): 2.9 min on 16 vCPUs (Intel Xeon).", "r²SCAN single point with independent-particle optics (24 atoms, 80 k-points, 1 k-point for the optics, 112 empty bands): 1.9 min on 16 vCPUs (Intel Xeon).", "Together these used 2.2 vCPU-hours."]}}